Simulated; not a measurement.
{"formula": "La8Ir4Pd", "space_group": "C2/m", "property": "Bader charges", "method": {"name": "r²SCAN, with Bader's analysis of the density", "program": "our DFT code", "known_error": "In our tests on over 100 crystals, our DFT code's and VASP's mean charges of an element differed by 0.01 e in the median, and by about 0.3 e at most, in perchlorates, where our DFT code's match a calculation with all the electrons."}, "notes": ["Sites are numbered by element in the order of the structure's list, and are given only where an element's atoms differ by 0.05 e or more.", "A Bader charge is not an oxidation state: in a salt it's usually smaller, and in an alloy it also counts how the atoms share the space.", "Our own script averages the atoms' charges, and gives any maximum of the density on a bond between two like atoms of a non-metal or metalloid to those atoms.", "The values leave out spin–orbit coupling."], "caution": "Some of these results are doubtful; see the notes after them.", "values": {"mean_charges_e": null}, "structure": {"cell": {"a": 17.999, "b": 4.269, "c": 13.124, "beta": 125.79}, "sites": [["La", "4i", 0.0617, 0, 0.6794], ["La", "4i", 0.1795, 0, 0.0375], ["La", "4i", 0.3025, 0, 0.4353], ["La", "4i", 0.4484, 0, 0.802], ["Ir", "4i", 0.1232, 0, 0.3899], ["Ir", "4i", 0.3704, 0, 0.1444], ["Pd", "2a", 0, 0, 0]], "relaxed_in": "r²SCAN", "starting_structure": "a calculated one from the Alexandria database"}, "ground_state": {"method": "r²SCAN", "program": "our DFT code", "energy_above_hull_meV_per_atom": 13, "magnetic_order": "ferromagnetic", "kind_of_order_is_decided_in_this_method": false}, "notes_on_the_results": {"notes": ["A run for this analysis departs from the ground state's: a moment differs by 0.77 μB. So one of the two isn't converged, or they are in different states. For that reason its figures, which follow, don't count as the crystal's values.", "Bader charges, in e, as each element's mean: La +1.19, Ir −2.02 and Pd −1.45.", "Where an element's atoms differ, their charges by site are: La1 +1.07, La2 +1.24, La3 +1.09 and La4 +1.35.", "The atoms' regions have mean volumes, in Å³, of: La 29.3, Ir 35.2 and Pd 33.3.", "The remaining notes are on the crystal's structure and ground state.", "The magnetic order is undecided, since the lowest states are too close to rank with confidence. DFT often gives a metal weak moments that the real one lacks, so this one's may not be real."]}, "run_times": {"this_property": ["Our DFT code, r²SCAN single point with Bader charges (13 atoms, 240 k-points, spin-polarised): 4.5 min on 16 vCPUs (Intel Xeon)."]}}